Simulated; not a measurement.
{"formula": "Hf2AsTe2", "space_group": "R-3m", "property": "optical response and colour of a metal", "method": {"name": "r²SCAN+rVV10", "program": "dft", "known_error": "In our tests on 21 metals, its reflectance near 633 nm missed the measured one by 4 percentage points in the median, but by 19 to 28 in copper, TiN and AuAl₂, and in an earlier test by 38 in VN."}, "notes": ["The spectrum is that of independent particles, without local fields or spin–orbit coupling. The free electrons' damping isn't calculated, but taken as 0.1 eV. The transitions between bands are smeared by 0.1 eV, and their lifetimes, which would smooth peaks and dips, are left out.", "A reflectance is a flat surface's at normal incidence, and the colour is that of its mirror reflection in daylight. They and ε are means over polarisations. The film is free-standing and has that mean ε, and the sunlight is AM1.5G. The sphere is far smaller than the wavelength, and a value for a range is a mean over photon energy.", "Local fields would change ε most for light polarised perpendicular to its layers.", "The lowest plasmon is taken as the first energy at which ε₁ rises through zero with an ε₂ under 2, or under 5 if that zero is sharp. The strongest peak of energy loss can lie far higher. Over 8 eV ε₁ often grazes zero, so the plasmon can be many eV wide, and another zero could have counted. Its energy hasn't been tested against measurement."], "values": {"unscreened_plasma_energy_of_free_electrons_eV": 3.78, "least_unscreened_plasma_energy_over_polarisations_eV": 1.67, "polarisation_of_plasmon_and_onset": "across c", "lowest_plasmon_eV": 18.34, "interband_onset_eV": null, "reflectance_percent": {"450 nm": 35, "550 nm": 38, "633 nm": 35, "650 nm": 35}, "permittivity_at_633_nm": {"ε1": 12, "ε2": 10}, "interband_ε2": {"0.5 eV": 15, "0.75 eV": 12, "1 eV": 8.1, "1.25 eV": 4.2, "1.5 eV": 3.7, "2 eV": 11, "3 eV": 9.5, "5 eV": 9.5}, "colour_CIELAB": {"L*": 67, "a*": -1, "b*": 2, "C*": 2}, "sunlight_absorbed_by_an_opaque_piece_percent": 58, "daylight_through_a_10_nm_film_percent": 36, "width_of_hyperbolic_range_eV": 0.63, "absorption_of_a_small_sphere_in_water_um2_per_um3": {"400 to 700 nm": 10, "700 to 1350 nm": 10}, "mean_interband_ε2_from_800_to_2500_nm": 8.2}, "structure": {"cell": {"a": 3.876, "c": 29.724}, "sites": [["Hf", "6c", 0, 0, 0.3839], ["As", "3a", 0, 0, 0], ["Te", "6c", 0, 0, 0.2221]], "relaxed_in": "r²SCAN+rVV10", "starting_structure": "a calculated one, made by putting other elements into a structure from the Materials Project or the Crystallography Open Database and relaxing it with the learned potential PET-OMat"}, "ground_state": {"method": "r²SCAN+rVV10", "program": "dft", "energy_above_hull_meV_per_atom": 0, "magnetic_order": "none"}, "notes_on_the_results": {"notes": ["The free electrons' plasma energy is 3.78 eV (4.5 across c and 1.7 along c). The plasmon is given for light polarised across c, where the crystal conducts best. That polarisation's ε₁ first rises through zero at 1.45 eV, but with an ε₂ of 3.9 that is too damped to count as a plasmon. With such a loss a zero counts only if its width is under a fifth of its energy, and this one's width is 0.30 eV. The lowest zero that is sharp, or has little loss, is the plasmon at 18.34 eV.", "Up to 8 eV, the mean ε₂ of the transitions between bands has local peaks of 15 at 0.5 eV, 12 at 2.2 eV and 17 at 3.4 eV. For light polarised across c, the ε₂ of the transitions between bands is already over 1 at 0.3 eV, the lowest energy that is looked at, so no onset is given. A clear window, in which it stays under 1 just above the plasmon, is looked for only where the plasmon lies under 5 eV.", "At 633 nm, by axis, ε is 7.1 + 6.0i across c and 21 + 19i along c. Depending on the polarisation, it reflects 29% across c and 49% along c, a contrast of 21 points by the unrounded values.", "Between 0.5 and 5 eV, a small sphere of it in water absorbs with its most prominent peak at 1.36 eV, where its cross-section for each volume is 22 μm² per μm³ and ε is −2.5 + 4.3i for the polarisation that absorbs most. By 5 eV that cross-section has risen further, to 48. The sphere's plasmon needs ε₁ near −3.5 and a small ε₂.", "From 0.64 eV to 1.27 eV the crystal is hyperbolic: ε₁ is negative for one polarisation and positive for another, and in both larger in size than ε₂. The loss matters least at 1.12 eV, where ε is −11 + 8.1i across c and 15 + 3.7i along c. Its lower end is set by the positive ε₁, and just beyond it ε is 7.0 + 7.2i along c. Its upper end is set by the negative ε₁, and just beyond it ε is −4.9 + 5.1i across c."]}, "run_times": {"this_property": ["r²SCAN+rVV10 single point with independent-particle optics (5 atoms, 578 k-points, 47 empty bands): 43 min on 4 vCPUs (AMD EPYC)."]}}